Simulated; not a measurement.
{"formula": "LaCoNi4", "space_group": "Cmmm", "property": "magnetic moments under pressure", "method": {"name": "r²SCAN, from cells of slightly less and more volume with the shape and atoms relaxed, at 0 K", "program": "dft", "known_error": "In our tests of r²SCAN on three strongly magnetic metals, the net moment's fall with pressure was within 12% of the measured one in two of them, but three times too small in YFe₂, and in 29 crystals whose d ln m/d ln V was 1 or more, another meta-GGA found no magnetic order in half, and typically differed by a factor of two in the rest."}, "notes": ["The remaining notes are on the crystal's structure and ground state.", "r²SCAN puts the magnetic metals Cr, Fe and Co too low in energy beside many of their compounds, so one that has been made can seem unstable, most of all where that element is among its competing phases.", "r²SCAN can give a metal moments that are too large, or that the real one lacks, and can choose the wrong order."], "caution": "Some of these results are doubtful; see the notes after them.", "values": {"log_moment_slope_with_log_volume": 1.13, "hydrostatic_bulk_modulus_GPa": 134}, "structure": {"cell": {"a": 5.125, "b": 8.413, "c": 3.958}, "sites": [["La", "2a", 0, 0, 0], ["Co", "2c", 0.5, 0, 0.5], ["Ni", "4f", 0.25, 0.25, 0.5], ["Ni", "4i", 0, 0.341, 0]], "relaxed_in": "r²SCAN", "starting_structure": "a calculated one from the Materials Project"}, "ground_state": {"method": "r²SCAN", "program": "dft", "energy_above_hull_meV_per_atom": 35, "magnetic_order": "ferromagnetic"}, "notes_on_the_results": {"notes": ["With 2% less and more volume (steps of 0.02 in ln V), and the shape and atoms relaxed, in the same magnetic order, the pressure changes by +2.76 and −2.60 GPa, which is a bulk modulus of 134 GPa. Each 1% of volume changes a by 0.47%, b by 0.27% and c by 0.25%.", "The integral of the spin density's size, which is 0.80 μB per atom, changes by −2.62% when squeezed and by +1.88% when stretched, so d ln m/d ln V is 1.13. The net moment changes by −0.076 and +0.048 μB per formula unit.", "Its elastic constants didn't settle whether the structure is mechanically stable, and these results are for it with its symmetry kept."]}, "run_times": {"this_property": ["r²SCAN relaxation in a fixed cell, 8 runs (6 atoms, 1,100 k-points, spin-polarised): from 19 s (1 step) to 51 s (3 steps) on 16 vCPUs (Intel Xeon), summing to 4.0 min."]}}